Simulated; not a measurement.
{"formula": "Ti2CrNi", "space_group": "Fm-3m", "property": "orbital make-up of the electronic states", "method": {"name": "r²SCAN, with Löwdin's projections of the states", "program": "our DFT code", "known_error": "In our tests on 61 crystals, our DFT code and VASP agreed within 0.05 eV on a centre and 1 point on a share nine times in ten, but another choice of orbitals often changes a share by 10 to 60% of itself, and typically moves a centre by 0.1 eV, or by 0.3 for an early metal's d and 0.7 for a metal's p."}, "notes": ["Our DFT code projects the states on free atoms' orbitals, made orthogonal by Löwdin's method, and our own script averages over energy, so counts and shares are approximate.", "A shell's centre is the mean energy of the middle 80% of its filled states, over all its element's atoms, and its marks are the means around their 10% and 90% points. Its count includes its share of the bonds, so a formally empty shell has one too.", "Energies are from the Fermi level, and states are counted down to −12 eV, or −17 for Ti 3d and Cr 3d. A shell may have gaps between its marks, so its centre is a mean and needn't be a level. Weight in a distant band can pull a mark far out, and the centre too.", "Densities of states are of both spins, and are converged to about 5%, except beside narrow peaks and in dips. Those at the Fermi level are averaged over about 0.1 eV, so beside a steep edge they take in its tail.", "The rest of the states lies in shells that aren't named, such as most elements' outer s, or in no orbital, as between the atoms. Most metals' empty p shells aren't projected on, so their neighbours' counts and shares take in part of that weight.", "The remaining notes are on the crystal's structure and ground state.", "r²SCAN puts the magnetic metals Cr, Fe and Co too low in energy beside many of their compounds, so one that has been made can seem unstable, most of all where that element is among its competing phases."], "caution": "The crystal's structure or ground state is in some doubt; see the notes after the results.", "values": {"filled_shells": {"Ti 3d": {"electrons_per_atom": 2.9, "centre_eV": -1.8, "lower_mark_eV": -3.6, "upper_mark_eV": -0.5}, "Cr 3d": {"electrons_per_atom": 5.5, "centre_eV": -1.06, "lower_mark_eV": -3.1, "upper_mark_eV": -0.4}, "Ni 3d": {"electrons_per_atom": 8.7, "centre_eV": -2.72, "lower_mark_eV": -3.4, "upper_mark_eV": -1.4}}, "states_at_the_fermi_level_per_eV_per_atom": 0.51, "mean_states_per_eV_per_atom_in_ranges_from_the_fermi_level": {"−1.5 to 0 eV": 1.44, "−0.3 to 0 eV": 0.67, "0 to 0.3 eV": 0.6, "0 to 1.5 eV": 0.83}, "shares_at_the_fermi_level_percent": {"Ti 3d": 39, "Cr 3d": 25, "Ni 3d": 22, "the rest": 13}, "states_at_the_fermi_level_per_eV_per_atom_of_its_element": {"Ti 3d": 0.4, "Cr 3d": 0.51, "Ni 3d": 0.45}}, "structure": {"cell": {"a": 5.981}, "sites": [["Ti", "8c", 0.25, 0.25, 0.25], ["Cr", "4a", 0, 0, 0], ["Ni", "4b", 0.5, 0.5, 0.5]], "relaxed_in": "r²SCAN", "starting_structure": "a calculated one from the Alexandria database"}, "ground_state": {"method": "r²SCAN", "program": "our DFT code", "energy_above_hull_meV_per_atom": 100, "magnetic_order": "ferrimagnetic", "kind_of_order_is_decided_in_this_method": false}, "notes_on_the_results": {"notes": ["Within 1.5 eV of the Fermi level the density of states, per eV and atom and averaged over about 0.1 eV, is highest (2.46) at −0.80 eV. It stays above half of that from −1.03 to −0.28 eV. Within 1.5 eV of the Fermi level it is lowest (0.39) at +1.20 eV.", "The remaining notes are on the crystal's structure and ground state.", "The magnetic order is undecided, since the lowest states are too close to rank with confidence. DFT often gives a metal weak moments that the real one lacks, so this one's may not be real."]}, "run_times": {"this_property": ["Our DFT code, r²SCAN single point with density of states, 3 runs (4 atoms, 19×19×19 k-mesh for the density of states, spin-polarised): from 1.9 min (10×10×10 k-mesh) to 2.6 min (16×16×16 k-mesh) on 4 vCPUs (Intel Xeon), summing to 7.1 min."]}}